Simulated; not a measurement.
{"formula": "CaMg6MnO8", "space_group": "P4/mmm", "property": "magnetic ordering temperature, exchange couplings and magnons", "method": {"name": "r²SCAN linear response, with a classical Monte Carlo", "program": "The DFT code and UppASD 6.0.2"}, "notes": ["The spins are turned slightly, with all the electrons free to relax, and the energy is mapped on E = −Σ J e·e over pairs of unit vectors, so a positive J favours parallel spins.", "The magnons are from linear spin-wave theory without anisotropy.", "The response leaves out the U with which the crystal was relaxed.", "The Curie–Weiss temperature is much rougher than an ordering temperature, and can have the wrong sign where couplings compete.", "A coupling's neighbours are the number of such pairs that an atom of its first site has, on average.", "With the same couplings, quantum spins S would have mean-field and Curie–Weiss temperatures (S + 1)/S times as large as these classical ones.", "The remaining notes are on the crystal's structure and ground state.", "In our tests on oxides of divalent Mn or Ni, the gap in r²SCAN with a U was mostly too narrow, by up to 1.8 eV.", "r²SCAN+U can choose the wrong magnetic order, or give one to a crystal that really has none."], "caution": "Some of these results are doubtful; see the notes after them.", "values": {"neel_temperature_K": 99, "mean_field_temperature_K": 239, "curie_weiss_temperature_K": -249, "model_keeps_the_order": true, "magnon_bandwidth_meV": 25, "fastest_magnon_speed_km_per_s": 12, "slowest_magnon_speed_km_per_s": 0.59, "mean_spins_with_what_they_induce_μB": {"Mn": 4.94}, "chief_couplings": [{"pair": "Mn–Mn", "distance_Å": 4.35, "neighbours": 4, "spins": "opposed", "J_meV": -15.8}, {"pair": "Mn–Mn", "distance_Å": 6.15, "neighbours": 4, "spins": "parallel", "J_meV": -0.4}, {"pair": "Mn–Mn", "distance_Å": 8.7, "neighbours": 4, "spins": "parallel", "J_meV": 0.1}]}, "structure": {"cell": {"a": 4.349, "c": 8.632}, "sites": [["Ca", "1a", 0, 0, 0], ["Mg", "1b", 0, 0, 0.5], ["Mg", "1d", 0.5, 0.5, 0.5], ["Mg", "4i", 0, 0.5, 0.2593], ["Mn", "1c", 0.5, 0.5, 0], ["O", "2e", 0, 0.5, 0.5], ["O", "2f", 0, 0.5, 0], ["O", "2g", 0, 0, 0.265], ["O", "2h", 0.5, 0.5, 0.2591]], "relaxed_in": "r²SCAN+U (U = 1.7 eV on Mn)", "starting_structure": "a calculated one from the Materials Project"}, "ground_state": {"method": "r²SCAN+U", "program": "dft", "energy_above_hull_meV_per_atom": 75, "magnetic_order": "antiferromagnetic"}, "notes_on_the_results": {"notes": ["In this calculation it is an insulator.", "All of one atom's couplings add up to: Mn +61.9 meV. In such a sum each counts as positive where it favours this order. The model fades them out between 7 and 14 Å, and each sum is of the faded ones, though the chief couplings are given whole. In the model, parallel spins lie 63 meV per spin above this order, with the structure held.", "In the model this order is stable against every small turn, so no spiral, canting or other order lies lower.", "In one direction its order has next to no stiffness, since its layers or chains are hardly coupled or since couplings cancel, and a lone layer or chain of such spins never quite orders. So the Monte Carlo's figure is only an estimate: the temperature at which the order spreads across the finite sample that was simulated, or across one of its layers. Whether and where the real crystal orders would depend on its anisotropy and on quantum fluctuations, which are left out.", "The response is on a k-mesh of 64 points, with a smearing of 0.05 eV.", "For Cr, Mn, Fe and Ni, r²SCAN's couplings are usually too strong (judging by Alaei et al., arXiv:2504.15764). Classical spins order too low, which partly hides that in the temperature.", "The remaining notes are on the crystal's structure and ground state.", "Learned potentials relaxed some other structures of this formula and put them higher, and DFT didn't calculate them, so one may still be lower."]}, "run_times": {"this_property": ["r²SCAN single point (32 atoms, 54 k-points, spin-polarised, light settings): 19 s on 4 vCPUs (AMD EPYC).", "r²SCAN single point with exchange couplings (32 atoms, 64 k-points, spin-polarised): 3.1 min on 16 vCPUs (Intel Xeon).", "UppASD, classical Heisenberg Monte Carlo temperature scan with the model's ground state and spin waves (2 spins and 78 couplings per cell, supercells of some thousands of spins): 4.8 min on 2 vCPUs (AMD EPYC).", "Together these used 61 vCPU-minutes."]}}